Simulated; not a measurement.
{"formula": "C18H8F6N2", "space_group": "P2_1/c", "property": "electric field gradients and quadrupole couplings", "method": {"name": "r²SCAN+rVV10", "program": "dft", "known_error": "In our tests on 74 crystals, 83 quadrupole couplings of various elements lay typically 10% from the measured ones, and within 25% four times in five, though small ones can be far off."}, "notes": ["The gradients are for atoms at rest. Vzz is the tensor's principal value of largest size. A coupling is the size of eQVzz/h, for the isotope's tabulated quadrupole moment Q (Stone, IAEA, INDC(NDS)-0833, 2021). A site's number counts its element's sites in the structure's order.", "Our tests had no ²H, and no ¹⁴N in a molecule. Where water or a CH₃, NH₃ or NH₄ group turns, a measured coupling is an average, and can be far smaller.", "The remaining notes are on the crystal's structure and ground state.", "In a crystal of molecules, the gap in r²SCAN+rVV10 was typically 35 to 45% narrower than by G₀W₀ in our tests."], "caution": "Some of these results are doubtful; see the notes after them.", "structure": {"cell": {"a": 7.763, "b": 11.68, "c": 8.821, "beta": 117.58}, "sites": [["C", "4e", 0.0882, 0.0205, 0.0587], ["C", "4e", 0.1348, 0.5735, 0.8298], ["C", "4e", 0.1641, 0.0201, 0.2459], ["C", "4e", 0.1928, 0.6767, 0.0947], ["C", "4e", 0.2193, 0.0672, 0.0038], ["C", "4e", 0.2138, 0.5723, 0.0067], ["C", "4e", 0.2738, 0.1132, 0.3421], ["C", "4e", 0.3212, 0.0208, 0.6024], ["C", "4e", 0.3497, 0.1138, 0.5185], ["H", "4e", 0.0554, 0.6479, 0.759], ["H", "4e", 0.2981, 0.1863, 0.2787], ["H", "4e", 0.3812, 0.0207, 0.7404], ["H", "4e", 0.4322, 0.1871, 0.5902], ["N", "4e", 0.3354, 0.1058, 0.9711], ["F", "4e", 0.0221, 0.7309, 1.0007], ["F", "4e", 0.2029, 0.6535, 0.2478], ["F", "4e", 0.3332, 0.7551, 0.1225]], "relaxed_in": "r²SCAN+rVV10", "starting_structure": "a measured one from the Crystallography Open Database"}, "values": {"sites": {"C1": {"Vzz_1e21_V_per_m2": -1.81, "asymmetry": 0.47}, "C2": {"Vzz_1e21_V_per_m2": 2.9, "asymmetry": 0.12}, "C3": {"Vzz_1e21_V_per_m2": -1.99, "asymmetry": 0.95}, "C4": {"Vzz_1e21_V_per_m2": -4.17, "asymmetry": 0.05}, "C5": {"Vzz_1e21_V_per_m2": -3.39, "asymmetry": 0.1}, "C6": {"Vzz_1e21_V_per_m2": -1.89, "asymmetry": 0.74}, "C7": {"Vzz_1e21_V_per_m2": 3.25, "asymmetry": 0.2}, "C8": {"Vzz_1e21_V_per_m2": 3.49, "asymmetry": 0.21}, "C9": {"Vzz_1e21_V_per_m2": 3.27, "asymmetry": 0.06}, "H1": {"Vzz_1e21_V_per_m2": 2.85, "asymmetry": 0.08, "isotope": "2H", "quadrupole_coupling_size_MHz": 0.197, "highest_NQR_line_MHz": 0.152}, "H2": {"Vzz_1e21_V_per_m2": 2.84, "asymmetry": 0.06, "isotope": "2H", "quadrupole_coupling_size_MHz": 0.196, "highest_NQR_line_MHz": 0.15}, "H3": {"Vzz_1e21_V_per_m2": 2.78, "asymmetry": 0.06, "isotope": "2H", "quadrupole_coupling_size_MHz": 0.192, "highest_NQR_line_MHz": 0.147}, "H4": {"Vzz_1e21_V_per_m2": 2.86, "asymmetry": 0.05, "isotope": "2H", "quadrupole_coupling_size_MHz": 0.198, "highest_NQR_line_MHz": 0.151}, "N": {"Vzz_1e21_V_per_m2": -8.44, "asymmetry": 0.12, "Vzz_axis": "towards a neighbouring C", "isotope": "14N", "quadrupole_coupling_size_MHz": 4.17, "highest_NQR_line_MHz": 3.25}, "F1": {"Vzz_1e21_V_per_m2": 27.1, "asymmetry": 0.04}, "F2": {"Vzz_1e21_V_per_m2": 27.4, "asymmetry": 0.04}, "F3": {"Vzz_1e21_V_per_m2": 27.2, "asymmetry": 0.05}}}, "ground_state": {"method": "r²SCAN+rVV10", "program": "dft", "energy_above_hull_meV_per_atom": 329, "magnetic_order": "none"}, "notes_on_the_results": {"notes": ["Among the atoms of N, Vzz lies along 2 different directions.", "By Löwdin's projections, N's p orbital along the axis of Vzz holds 1.49 electrons, and the two across it 1.09 each on average. These counts move charge from anions to cations, so they compare only between sites with like neighbours, and to about 0.03 electron. In our tests such counts followed large changes of a gradient, but not always those of about 10%.", "Where the asymmetry is near 1, Vzz's sign and axis say little.", "The remaining notes are on the crystal's structure and ground state.", "Its volume ends 7% smaller than in the measured structure from which it began. The calculation leaves out thermal and zero-point expansion."]}, "run_times": {"this_property": ["r²SCAN+rVV10 single point with electric field gradients (68 atoms, 60 k-points): 42 s on 16 vCPUs (Intel Xeon).", "r²SCAN+rVV10 single point (68 atoms, 60 k-points): 41 s on 16 vCPUs (Intel Xeon).", "Together these used 22 vCPU-minutes."]}}